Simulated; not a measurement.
{"formula": "Na6MnCl8", "space_group": "Fm-3m", "property": "altermagnetism and spin splitting", "method": {"name": "r²SCAN+U (U = 1.7 eV on Mn)", "program": "dft", "known_error": "Its classing of a given order agreed with a second analysis for all 137 antiferromagnets in our tests, so it is as sure as the calculated order and structure."}, "notes": ["These values belong to the calculated collinear order, which may well not be the real one, and another order would have others.", "The remaining notes are on the crystal's structure and ground state.", "In our tests on five chlorides and bromides, the gap in r²SCAN with a U was up to 1.5 eV too narrow.", "r²SCAN+U can choose the wrong magnetic order, or give one to a crystal that really has none."], "caution": "The crystal's structure or ground state is in some doubt; see the notes after the results.", "structure": {"cell": {"a": 11.17}, "sites": [["Na", "24d", 0, 0.25, 0.25], ["Mn", "4a", 0, 0, 0], ["Cl", "8c", 0.25, 0.25, 0.25], ["Cl", "24e", 0.2299, 0, 0]], "relaxed_in": "r²SCAN+U (U = 1.7 eV on Mn)", "starting_structure": "a measured one from the Crystallography Open Database"}, "values": {"is_altermagnet": false, "largest_spin_moment_within_a_sphere_μB": 4.52}, "ground_state": {"method": "r²SCAN+U", "program": "dft", "energy_above_hull_meV_per_atom": 0, "magnetic_order": "antiferromagnetic", "kind_of_order_is_decided_in_this_method": false}, "notes_on_the_results": {"notes": ["In the calculated order, spins are opposed in 2/3 of the Mn–Mn pairs at 7.90 Å and in none at 11.17 Å. The real crystal's pattern can be another.", "It isn't an altermagnet, since a translation takes one spin's atoms to the other's, which makes the two spins' bands the same at every k-point. None of the orders that were searched is one.", "The remaining notes are on the crystal's structure and ground state.", "The magnetic order is undecided, since the lowest states are too close to rank with confidence. The spins lie 7.9 Å or more apart and hardly couple, so they would be paramagnetic at all but the lowest temperatures.", "The gap depends on the order: in r²SCAN+U and on the same k-points, another state, with a net moment of 5.0 μB per formula unit, has a gap that is 0.13 eV narrower."]}}